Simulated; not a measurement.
{"material": "amorphous SiO₂/largely crystalline HfO₂ with an oxide layer of 50% Sr and 50% Zr, at 10.9×10¹⁴ cations/cm²", "family": "thinner and thicker dipole layers between amorphous silica and largely crystalline hafnia", "design": {"dopant": "Zr", "codopant": "Sr", "share": 50, "cations": 12}, "added_cations_1e14_per_cm2": {"Sr": 5.44, "Zr": 5.44}, "method": "Learned potentials made this structure. NEP89 quenched the two films, and PET-MAD relaxed them, and then, with every mass set to 25 u, melted the middle of the stack at 5000 K, held it at 3200 K for 4.5 ps, cooled it to 1400 K in 9 ps and then to 100 K, and relaxed it. r²SCAN at 500 eV (PAW, Γ point, dipole correction) then relaxed it for up to 12 steps, towards 0.12 eV/Å. Atoms tagged 0 stayed where the potentials put them, and those tagged 2 moved as one body. The undoped stacks' and crystalline oxides' values were calculated beforehand in the DFT code, with the same PAW files. A threshold shift is the vacuum step of a blank, which is the same stack with a layer of HfO₂, less this stack's. The blank's layer has as many cations as this one. What HSE06 adds to the blank is taken from a blank with eight. No cell was tested for whether bonds still join the silica to the hafnia.", "check_against_measurements": "At this dose the method failed its check. With La, Al and Y, mean shifts from the blank were 0.37 V off, where predicting no shift gives 0.29, though the three came out in the measured order. From the stack with no layer, which wasn't the check's zero, they were 0.20 V off. The measured values were interpolated or scaled from other doses, and the other elements and quantities are unchecked at this one. Measured with Sr alone, in other stacks: the most negative of five caps of unknown dose (Kirsch et al., Applied Physics Letters, 2008), whose shifts were 0.25 to 0.6 V in size (Sivasubramani et al., VLSI Symposium 2007). No measured shift was compared for Zr.", "limits": "There is no silicon channel, gate metal or fixed charge, and the layer was put at the interface by hand. The potentials have no explicit long-range electrostatics. PET-MAD's energies favour large dipoles more than r²SCAN's do, so it probably exaggerates differences between layers. The slab's free faces can set its gap. The melt's height is fixed by an assumed volume for each oxide, which the added thickness mostly repeats.", "note": "This is one small glass. Its step scatters from glass to glass by 0.6 to 1.2 V, depending on the layer, so only the mean of many is a prediction. A state's shares are as the DFT code divides it among the atoms, and another division would give other shares.", "zero_of_the_shifts": "The blank only adds HfO₂ to HfO₂, which should shift nothing, yet its vacuum step lies 0.41 ± 0.05 V from that of the stack with no layer, for an unknown cause. So the zero of these shifts is unsure by about that much, and those from the blank were mostly more negative than the measured ones.", "threshold_shift_of_all_cells_V": {"mean": -0.906, "standard_error": 0.074, "cells": 127, "mean_from_the_stack_with_no_layer": -0.501}, "r2SCAN": {"vacuum_step_hafnia_less_silica_eV": -1.027, "slab_gap_eV": 4.099, "highest_filled_state_shares": {"O": 0.95, "Si": 0.0, "Hf": 0.02, "Zr": 0.0, "Sr": 0.02}, "lowest_empty_state_shares": {"O": 0.42, "Si": 0.0, "Hf": 0.34, "Zr": 0.2, "Sr": 0.04}, "threshold_shift_V": -0.955, "largest_force_left_eV_per_angstrom": 0.086, "dopants": {"Sr": {"effective_coordination_number": 5.6, "oxygen_bond_angstrom": 2.531, "share_of_its_oxygens_on_Si": 0.32, "share_of_its_oxygens_on_Hf": 0.64}, "Zr": {"effective_coordination_number": 5.7, "oxygen_bond_angstrom": 2.104, "share_of_its_oxygens_on_Si": 0.24, "share_of_its_oxygens_on_Hf": 0.69}}, "Si_O_Si_bridges": 43, "oxygens_on_one_Si": 10, "O_O_bonds": 0}, "structure_from_the_learned_potentials": {"cell_angstrom": [10.5, 10.5, 30.0], "elements": "O O O O Si O Si O O O O O Si O O Si Si Si O Si Si O O O Si O Si O O Si O O O Si O O O O O Si Si O O Si O O O O O Si Si O O O O O O Si Si O Si O O O Si Si O O Si O O Si O O Hf Hf O O O O O O O O O Hf Hf O Hf O Hf Hf Hf Hf O O Hf O Hf O O O O O O O O Hf Hf O Hf Hf Hf O O O Hf O O O O O O Hf O Hf O O O O O O Hf Hf O O O Hf O O O O Hf Hf O O O O Zr O O O O Zr Sr Sr Sr Sr O Sr Sr O Zr Zr Zr O Zr O O O O O O O", "tags": "101100001101111010111001000011101101111100010001011101000000111001010010112112121122211212111222212212111212222211222221211211111212212111122212111111111111111111111111111111", "positions_angstrom": [[2.395, 5.016, 10.233], [8.443, 6.073, 7.805], [6.403, 4.67, 12.348], [5.554, 10.39, 12.211], [9.724, 2.888, 8.286], [2.887, 0.908, 7.99], [4.263, 3.494, 6.958], [10.034, 6.24, 5.795], [0.436, 9.059, 10.25], [2.236, 9.891, 11.914], [4.219, 4.968, 6.292], [9.779, 6.725, 10.216], [3.559, 1.762, 9.198], [2.87, 7.676, 10.466], [2.385, 2.141, 10.273], [7.697, 0.242, 5.816], [9.022, 9.514, 13.594], [8.454, 5.959, 6.172], [7.189, 1.531, 11.051], [2.565, 3.58, 11.061], [4.843, 4.938, 12.027], [3.634, 6.554, 8.153], [2.22, 6.694, 5.989], [9.842, 1.15, 11.869], [1.938, 1.7, 6.904], [7.77, 4.581, 5.581], [6.352, 8.117, 6.075], [4.83, 7.526, 5.931], [7.825, 5.166, 10.216], [6.048, 0.431, 10.75], [8.698, 3.397, 11.929], [3.028, 2.708, 6.202], [8.896, 8.782, 8.871], [9.044, 5.628, 9.246], [8.655, 2.882, 7.099], [9.188, 2.015, 9.521], [3.112, 7.728, 13.222], [1.59, 3.335, 12.313], [4.134, 3.529, 11.556], [8.749, 1.988, 11.081], [7.491, 9.409, 8.459], [9.236, 10.458, 5.372], [0.541, 7.594, 7.89], [2.39, 8.282, 11.939], [6.641, 9.567, 5.343], [3.904, 3.24, 8.551], [10.012, 4.357, 8.921], [6.693, 9.781, 9.814], [6.643, 8.289, 7.658], [3.416, 6.294, 9.805], [7.904, 4.807, 11.796], [5.729, 1.304, 14.57], [7.672, 0.173, 7.45], [0.88, 7.522, 12.155], [0.144, 10.117, 7.657], [0.609, 8.67, 5.488], [5.844, 3.1, 6.787], [0.024, 8.908, 8.738], [0.727, 7.261, 6.289], [7.322, 1.73, 5.264], [10.15, 7.959, 11.212], [10.401, 10.255, 14.018], [4.745, 5.925, 10.704], [1.306, 0.767, 5.732], [0.179, 10.134, 6.027], [6.171, 10.456, 13.731], [0.671, 2.4, 7.705], [8.689, 5.861, 12.755], [3.73, 6.478, 6.556], [7.495, 7.1, 5.529], [4.797, 1.035, 9.905], [7.357, 3.101, 6.17], [8.113, 7.005, 20.375], [2.326, 8.511, 20.137], [7.55, 7.038, 24.308], [6.053, 3.623, 20.608], [2.411, 1.858, 20.579], [8.698, 1.788, 24.736], [6.621, 2.785, 16.91], [9.024, 3.54, 22.923], [10.442, 1.749, 21.037], [10.384, 8.791, 21.116], [3.447, 5.285, 24.734], [1.05, 3.536, 22.73], [1.011, 8.788, 24.689], [3.442, 5.173, 18.433], [1.114, 3.462, 20.57], [8.699, 8.786, 24.736], [8.956, 5.3, 19.415], [6.298, 3.54, 22.724], [3.354, 8.752, 18.295], [5.65, 1.029, 16.677], [1.225, 6.954, 20.693], [7.55, 3.538, 24.31], [3.453, 8.792, 24.733], [6.257, 8.79, 24.678], [4.889, 8.79, 23.203], [2.642, 0.083, 18.775], [10.141, 8.789, 23.214], [3.452, 1.789, 24.732], [7.808, 4.545, 15.235], [3.769, 3.538, 22.915], [4.334, 6.986, 18.855], [9.046, 8.315, 17.41], [9.524, 5.366, 17.39], [3.774, 7.039, 22.923], [6.836, 8.653, 18.855], [4.889, 1.79, 23.203], [7.553, 0.037, 24.31], [1.008, 1.79, 24.691], [10.141, 1.79, 23.215], [2.303, 3.537, 24.313], [6.147, 10.462, 20.493], [4.915, 9.267, 17.072], [9.022, 7.042, 22.918], [6.253, 5.289, 24.68], [2.303, 7.038, 24.314], [6.3, 7.037, 22.722], [1.052, 7.041, 22.729], [5.293, 5.396, 21.072], [3.773, 0.041, 22.916], [4.734, 3.663, 19.072], [8.482, 8.453, 14.716], [2.308, 0.038, 24.315], [10.153, 2.242, 16.656], [6.101, 7.08, 20.167], [1.579, 4.058, 15.406], [2.338, 5.292, 20.289], [5.248, 1.781, 21.068], [1.005, 5.293, 24.682], [5.206, 8.764, 20.998], [8.695, 5.291, 24.733], [4.886, 5.288, 23.205], [6.523, 4.823, 16.84], [6.257, 1.791, 24.677], [5.505, 0.836, 18.765], [10.308, 5.267, 21.106], [0.621, 3.929, 17.072], [4.566, 5.073, 16.655], [9.026, 0.038, 22.924], [1.051, 0.038, 22.734], [6.3, 0.038, 22.723], [0.273, 7.157, 17.089], [10.137, 5.292, 23.209], [7.52, 0.174, 16.654], [7.814, 0.141, 13.531], [1.892, 8.469, 16.981], [9.06, 8.704, 12.145], [1.163, 0.026, 20.465], [6.804, 6.777, 15.949], [1.777, 5.839, 17.532], [2.152, 1.248, 14.241], [3.76, 1.691, 16.852], [8.514, 6.34, 14.695], [1.496, 5.559, 13.521], [8.374, 2.206, 14.942], [1.229, 0.373, 16.237], [4.435, 7.255, 15.0], [4.127, 5.268, 13.426], [8.867, 1.715, 18.73], [3.629, 3.056, 14.661], [10.419, 7.053, 19.164], [8.969, 8.767, 19.485], [7.074, 8.741, 16.67], [1.242, 0.945, 12.62], [10.424, 6.56, 15.196], [3.639, 1.885, 18.924], [5.904, 9.19, 14.673], [7.89, 3.621, 20.051], [10.415, 10.265, 18.946], [8.046, 10.465, 20.276], [6.902, 5.58, 18.666], [10.299, 3.705, 19.1], [2.207, 3.363, 18.392]]}, "structure_after_r2SCAN": {"cell_angstrom": [10.5, 10.5, 30.0], "elements": "O O O O Si O Si O O O O O Si O O Si Si Si O Si Si O O O Si O Si O O Si O O O Si O O O O O Si Si O O Si O O O O O Si Si O O O O O O Si Si O Si O O O Si Si O O Si O O Si O O Hf Hf O O O O O O O O O Hf Hf O Hf O Hf Hf Hf Hf O O Hf O Hf O O O O O O O O Hf Hf O Hf Hf Hf O O O Hf O O O O O O Hf O Hf O O O O O O Hf Hf O O O Hf O O O O Hf Hf O O O O Zr O O O O Zr Sr Sr Sr Sr O Sr Sr O Zr Zr Zr O Zr O O O O O O O", "tags": "101100001101111010111001000011101101111100010001011101000000111001010010112112121122211212111222212212111212222211222221211211111212212111122212111111111111111111111111111111", "positions_angstrom": [[2.437, 5.018, 10.236], [8.443, 6.073, 7.805], [6.461, 4.546, 12.279], [5.594, 10.345, 12.152], [9.724, 2.888, 8.286], [2.887, 0.908, 7.99], [4.263, 3.494, 6.958], [10.034, 6.24, 5.795], [0.512, 9.054, 10.219], [2.356, 9.9, 11.815], [4.219, 4.968, 6.292], [9.869, 6.704, 10.18], [3.578, 1.754, 9.187], [2.995, 7.665, 10.462], [2.402, 2.111, 10.26], [7.697, 0.242, 5.816], [9.163, 9.477, 13.501], [8.454, 5.959, 6.172], [7.224, 1.53, 11.044], [2.58, 3.562, 11.026], [4.922, 4.879, 11.93], [3.634, 6.554, 8.153], [2.22, 6.694, 5.989], [9.909, 1.145, 11.824], [1.938, 1.7, 6.904], [7.77, 4.581, 5.581], [6.352, 8.117, 6.075], [4.83, 7.526, 5.931], [7.845, 5.196, 10.198], [6.078, 0.44, 10.723], [8.783, 3.393, 11.862], [3.028, 2.708, 6.202], [8.898, 8.788, 8.886], [9.068, 5.639, 9.235], [8.655, 2.882, 7.099], [9.19, 1.984, 9.487], [3.226, 7.773, 13.21], [1.588, 3.322, 12.252], [4.155, 3.482, 11.507], [8.793, 1.966, 11.056], [7.491, 9.409, 8.459], [9.236, 10.458, 5.372], [0.541, 7.594, 7.89], [2.511, 8.3, 11.915], [6.641, 9.567, 5.343], [3.904, 3.24, 8.551], [10.012, 4.357, 8.921], [6.691, 9.777, 9.798], [6.643, 8.289, 7.658], [3.476, 6.277, 9.788], [7.962, 4.785, 11.762], [5.888, 1.227, 14.451], [7.672, 0.173, 7.45], [1.008, 7.521, 12.109], [0.144, 10.117, 7.657], [0.609, 8.67, 5.488], [5.844, 3.1, 6.787], [0.024, 8.908, 8.738], [0.727, 7.261, 6.289], [7.322, 1.73, 5.264], [10.27, 7.922, 11.173], [10.528, 10.248, 13.917], [4.837, 5.848, 10.603], [1.306, 0.767, 5.732], [0.179, 10.134, 6.027], [6.311, 10.378, 13.622], [0.671, 2.4, 7.705], [8.731, 5.863, 12.693], [3.73, 6.478, 6.556], [7.495, 7.1, 5.529], [4.835, 1.057, 9.877], [7.357, 3.101, 6.17], [8.435, 6.985, 20.162], [2.662, 8.49, 19.947], [7.899, 7.042, 24.084], [6.383, 3.635, 20.391], [2.734, 1.862, 20.412], [9.046, 1.792, 24.512], [6.926, 2.7, 16.794], [9.373, 3.544, 22.699], [10.758, 1.747, 20.803], [10.71, 8.784, 20.887], [3.796, 5.288, 24.509], [1.399, 3.539, 22.506], [1.36, 8.792, 24.464], [3.728, 5.151, 18.228], [1.432, 3.465, 20.35], [9.048, 8.79, 24.512], [9.267, 5.29, 19.201], [6.647, 3.544, 22.499], [3.688, 8.763, 18.135], [5.909, 0.952, 16.537], [1.537, 6.951, 20.477], [7.899, 3.542, 24.085], [3.802, 8.796, 24.508], [6.606, 8.794, 24.453], [5.238, 8.794, 22.979], [2.926, 0.079, 18.6], [10.49, 8.793, 22.99], [3.801, 1.793, 24.508], [8.038, 4.448, 15.087], [4.118, 3.542, 22.691], [4.644, 6.962, 18.608], [9.377, 8.301, 17.197], [9.808, 5.363, 17.155], [4.122, 7.043, 22.699], [7.172, 8.613, 18.64], [5.238, 1.794, 22.978], [7.902, 0.041, 24.085], [1.357, 1.794, 24.467], [10.49, 1.793, 22.991], [2.652, 3.541, 24.089], [6.482, 10.454, 20.31], [5.238, 9.308, 16.923], [9.371, 7.045, 22.694], [6.602, 5.293, 24.456], [2.652, 7.042, 24.09], [6.648, 7.041, 22.497], [1.401, 7.045, 22.505], [5.613, 5.4, 20.857], [4.122, 0.045, 22.692], [5.039, 3.656, 18.871], [8.674, 8.39, 14.614], [2.656, 0.042, 24.09], [10.426, 2.218, 16.483], [6.43, 7.064, 19.939], [1.848, 4.027, 15.231], [2.652, 5.294, 20.081], [5.592, 1.793, 20.854], [1.354, 5.297, 24.457], [5.527, 8.756, 20.764], [9.044, 5.295, 24.508], [5.235, 5.292, 22.981], [6.77, 4.718, 16.689], [6.606, 1.795, 24.452], [5.79, 0.798, 18.606], [10.632, 5.267, 20.888], [0.897, 3.906, 16.886], [4.826, 4.973, 16.444], [9.374, 0.042, 22.699], [1.4, 0.041, 22.51], [6.649, 0.042, 22.499], [0.608, 7.158, 16.887], [10.486, 5.296, 22.984], [7.802, 0.129, 16.408], [7.941, 0.073, 13.396], [2.25, 8.432, 16.814], [9.165, 8.662, 12.07], [1.472, 0.028, 20.246], [7.062, 6.696, 15.852], [2.065, 5.796, 17.322], [2.304, 1.237, 14.113], [4.042, 1.667, 16.702], [8.76, 6.265, 14.651], [1.703, 5.547, 13.407], [8.644, 2.103, 14.788], [1.475, 0.319, 16.135], [4.637, 7.185, 14.905], [4.226, 5.272, 13.314], [9.158, 1.709, 18.549], [3.874, 2.993, 14.532], [10.737, 7.03, 18.94], [9.291, 8.745, 19.254], [7.366, 8.697, 16.484], [1.349, 0.955, 12.521], [10.704, 6.582, 15.015], [3.944, 1.881, 18.766], [6.107, 9.077, 14.524], [8.224, 3.605, 19.871], [10.735, 10.253, 18.712], [8.37, 10.433, 20.056], [7.199, 5.515, 18.493], [10.599, 3.709, 18.895], [2.494, 3.339, 18.221]]}, "run_times": ["melt and quench of 2 cells with the learned potential PET-MAD, 64 runs (174 atoms): 2,868 to 5,263 s each on 4 vCPUs (AMD EPYC, Intel Xeon).", "r²SCAN relaxation, 127 runs (174 atoms): 126 to 1,047 s each on 16 vCPUs (AMD EPYC, Intel Xeon).", "HSE06 single point, 4 runs (174 atoms): 421 to 773 s each on 16 vCPUs (AMD EPYC)."]}